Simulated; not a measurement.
{"formula": "GeSb4S7", "space_group": "P2_1/m", "property": "point defect", "of": {"defect": "S on Sb's site", "site": ["Sb", "2e", 0.8378, 0.25, 0.0272]}, "method": {"name": "HSE06 supercell at one k-point, with the atoms held where r²SCAN+rVV10 left them after a search in PBEsol, and corrected for its size", "program": "VASP 6.6.1, with our DFT code for the band gap and the permittivities, and pydefect 0.10.1 for the correction", "known_error": "This sort of defect wasn't checked systematically, but donors' levels deeper than 0.1 eV were 0.3 eV from measured ones on average, and anion vacancies' 0.5 eV."}, "notes": ["Charges from +1 to −1 were calculated, in a supercell of 72 atoms whose images lie 11.3 Å apart. There, at one mean-value k-point, away from Γ, VASP relaxed 13 defect structures with PBEsol, and then, with r²SCAN+rVV10, the best at each charge that the defect held. A relaxation stops, often at its first step in the second functional, once it is predicted to gain under 4 meV more in the first or 8 meV in the second, and that gain is counted. One that runs out of steps may have up to 50 meV left. The size correction (after Kumagai and Oba) uses a static permittivity of 11 to 90 by axis. Of three sites it is on the one that is lowest at a charge of +1, by 0.05 and 0.34 eV in PBEsol. Its other charges were started only there, and on another site its levels may differ. Of the four sites that Sb has, only three were calculated.", "Only the nearest neighbours are listed, so longer bonds may be left out.", "The remaining notes are on the crystal's structure and ground state.", "The gap in r²SCAN+rVV10 is typically 20 to 30% too narrow, by our tests."], "caution": "The crystal's structure or ground state is in some doubt; see the notes after the results.", "structure": {"cell": {"a": 11.343, "b": 3.814, "c": 13.97, "beta": 104.97}, "sites": [["Ge", "2e", 0.1377, 0.25, 0.2924], ["Sb", "2e", 0.4245, 0.25, 0.8759], ["Sb", "2e", 0.555, 0.25, 0.613], ["Sb", "2e", 0.8378, 0.25, 0.0272], ["Sb", "2e", 0.8479, 0.25, 0.4515], ["S", "2e", 0.0099, 0.25, 0.6088], ["S", "2e", 0.026, 0.25, 0.8923], ["S", "2e", 0.261, 0.25, 0.4617], ["S", "2e", 0.3926, 0.25, 0.0434], ["S", "2e", 0.5409, 0.25, 0.3172], ["S", "2e", 0.7386, 0.25, 0.7524], ["S", "2e", 0.7467, 0.25, 0.1744]], "relaxed_in": "r²SCAN+rVV10", "starting_structure": "a guess, made by putting other elements into another crystal's structure, and relaxing or resizing it with learned potentials"}, "values": {"host_band_gap_eV": 1.63, "stable_charges": [1, -1], "transition_levels": [{"charges": "+1/-1", "above_valence_band_eV": 0.56, "below_conduction_band_eV": 1.07}]}, "ground_state": {"method": "r²SCAN+rVV10", "program": "our DFT code", "energy_above_hull_meV_per_atom": 25, "magnetic_order": "none"}, "notes_on_the_results": {"notes": ["VASP then ran HSE06 on four of the defect's structures and on the perfect cell, with the atoms held. Those are the states that were stable in r²SCAN or might become so, and the hybrid hasn't tested any other charge. The valence-band top is the perfect cell's highest level, moved by r²SCAN's step from its k-point to the true top, and the gap of 1.6 eV is HSE06's by our DFT code. These values leave out spin–orbit coupling, which narrows the ground state's gap by 0.03 eV.", "As the Fermi level rises through the gap, the defect's charge goes from +1 to −1. (+1/−1) lies 0.56 eV above the valence-band top and 1.07 eV below the conduction-band bottom. It takes more than one electron at once (negative U), and there the charge 0 lies 0.20 eV higher.", "Counting from the valence-band top, the study from r²SCAN+rVV10's energies, in the same gap, has (+1/−1) at 0.55 eV.", "At a charge of +1, it has 3 S at 2.06 to 2.09 Å, where Sb had 3 S at 2.53 Å, and lies 0.6 Å off the site. At a charge of −1, it has 2 S at 2.05 Å, where Sb had 3 S at 2.53 Å (of which 1 S is now 3.36 Å away), and lies 0.7 Å off the site, and one S atom has moved 0.8 Å away from the defect's site.", "The remaining notes are on the crystal's structure and ground state.", "Learned potentials relaxed some other structures of this formula and put them higher, and DFT didn't calculate them, so one may still be lower."]}, "run_times": {"this_property": ["Our DFT code, r²SCAN single point (24 atoms, 18 k-points): 16 s on 4 vCPUs (AMD EPYC).", "Our DFT code, r²SCAN single point (24 atoms, 72 k-points): 10 s on 16 vCPUs (AMD EPYC).", "Our DFT code, r²SCAN single point with band energies, 3 runs (24 atoms): from 12 s (42 k-points, bands at 4 k-points) to 15 s (18 k-points, bands at 26 k-points) on 16 vCPUs (AMD EPYC), summing to 42 s.", "Our DFT code, HSE06 single point with band energies (24 atoms, 30 k-points, bands at 4 k-points): 5.1 min on 32 vCPUs (AMD EPYC).", "Our DFT code, r²SCAN DFPT Γ-point phonons, permittivity and Born charges with their ground state (24 atoms, 42 k-points, further k-points of its own for the field's response): 3.6 min on 16 vCPUs (AMD EPYC).", "Our DFT code, r²SCAN DFPT Γ-point phonons with their ground state (24 atoms, 160 k-points): 11 min on 16 vCPUs (AMD EPYC).", "pydefect, finite-size charge corrections, 19 runs: 2 to 5 s each on 4 vCPUs (Intel Xeon), summing to 57 s.", "Its runs, timed or not, include those on the perfect crystal, and the semilocal search for the defect's structures."]}}